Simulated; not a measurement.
{"formula": "CrO3", "space_group": "P2_1/c", "property": "Bader charges", "method": {"name": "r²SCAN+rVV10, with Bader's analysis of the density", "program": "our DFT code", "known_error": "In our tests on over 100 crystals, our DFT code's and VASP's mean charges of an element differed by 0.01 e in the median, and by about 0.3 e at most, in perchlorates, where our DFT code's match a calculation with all the electrons."}, "notes": ["Sites are numbered by element in the order of the structure's list, and are given only where an element's atoms differ by 0.05 e or more.", "A Bader charge is not an oxidation state: in a salt it's usually smaller, and in an alloy it also counts how the atoms share the space.", "Our own script averages the atoms' charges, and gives any maximum of the density on a bond between two like atoms of a non-metal or metalloid to those atoms.", "The remaining notes are on the crystal's structure and ground state.", "The gap in r²SCAN+rVV10 is typically 20 to 30% too narrow, by our tests."], "structure": {"cell": {"a": 6.289, "b": 4.623, "c": 8.257, "beta": 107.9}, "sites": [["Cr", "4e", 0.1735, 0.0146, 0.2927], ["O", "4e", -0.0034, 0.2426, 0.6502], ["O", "4e", 0.3138, 0.1805, 0.4549], ["O", "4e", 0.3307, 0.6365, 0.7046]], "relaxed_in": "r²SCAN+rVV10", "starting_structure": "a calculated one from the Alexandria database"}, "values": {"mean_charges_e": {"Cr": 2.17, "O": -0.72}, "charges_of_unlike_sites_e": {"O1": -0.94, "O2": -0.62, "O3": -0.62}, "mean_basin_volumes_Å3": {"Cr": 7.4, "O": 16.6}}, "ground_state": {"method": "r²SCAN+rVV10", "program": "our DFT code", "energy_above_hull_meV_per_atom": 78, "magnetic_order": "none"}, "notes_on_the_results": {"notes": ["The remaining notes are on the crystal's structure and ground state.", "Another structure of this formula, one from the Materials Project in space group Ama2, lies 36 meV per atom below the crystal."]}, "run_times": {"this_property": ["Our DFT code, r²SCAN+rVV10 single point with Bader charges (16 atoms, 160 k-points): 10 s on 16 vCPUs (AMD EPYC)."]}}